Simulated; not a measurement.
{"formula": "CoNiIr2", "space_group": "Cm", "property": "magnetocrystalline anisotropy and orbital moments", "method": {"name": "r²SCAN with spin–orbit coupling, in the projected form, by second variation, summed by tetrahedra", "program": "dft", "known_error": "On 20 ferromagnetic metals in our tests, given their measured structures and orders, it had the measured easy direction for 16 and the anisotropy constant within a factor of two for 10, but another order can reverse its sign. r²SCAN has no unique form for spins that can tilt. On 60 random magnets with small cells, in the DFT code but with smearing, older PAW data and coarser k-meshes, the spin–orbit part in its multicollinear form, which we trust less, differed from the projected form's by a median of 21%, and had the other sign for 6. In the projected form, second variation came within 10% of self-consistent runs for 56 of the 58 of those that had both."}, "notes": ["With so heavy an element, second variation can be a third off a self-consistent result.", "The anisotropy is for 0 K, and includes the dipolar energy. We haven't tested the orbital moments against measurements.", "An element's sites are numbered as they come in the structure.", "The remaining notes are on the crystal's structure and ground state.", "r²SCAN puts the magnetic metals Cr, Fe and Co too low in energy beside many of their compounds, so one that has been made can seem unstable, most of all where that element is among its competing phases.", "r²SCAN can give a metal moments that are too large, or that the real one lacks, and can choose the wrong order."], "structure": {"cell": {"a": 8.684, "b": 2.67, "c": 4.416, "beta": 100.49}, "sites": [["Co", "2a", 0, 0, 0], ["Ni", "2a", 0.2502, 0, 0.7614], ["Ir", "2a", 0.4996, 0, 0.5085], ["Ir", "2a", 0.7498, 0, 0.2534]], "relaxed_in": "r²SCAN", "starting_structure": "a calculated one from the Alexandria database"}, "values": {"anisotropy_constant_MJ_per_m3": 3.63, "anisotropy_energy_meV_per_magnetic_atom": 1.1, "easy_axis": "[1 0 0.84]", "hard_axis": "b", "direction_is_clear_of_the_k_point_error": true, "orbital_moments_μB": {"spins along [1 0 0.84]": {"Co": 0.064, "Ni": 0.016, "Ir1": 0.0, "Ir2": 0.017}, "spins along [−0.13 0 1]": {"Co": 0.097, "Ni": 0.023, "Ir1": 0.029, "Ir2": 0.027}}}, "ground_state": {"method": "r²SCAN", "program": "dft", "energy_above_hull_meV_per_atom": 54, "magnetic_order": "antiferromagnetic"}, "notes_on_the_results": {"notes": ["In the calculated order, spins are parallel out to 2.67 Å, and opposed in all of the Co–Co pairs at 4.42 Å and in none at 4.54 Å. The real crystal's pattern can be another.", "Spin–orbit coupling is added to the collinear state by second variation. In r²SCAN the spin moments within atomic spheres are Co ±1.91, Ni ±0.51, Ir1 ±0.23, Ir2 ±0.13 μB. The magnetic atoms are taken to be those of Co.", "The easiest direction is [1 0 0.84]. Spins along [−0.13 0 1] cost 1.14 meV per magnetic atom more, and along b, the hardest, 2.53. The barrier between the first two is K = 3.63 MJ/m³, to within about 0.29 from the k-points and how they are summed.", "In meV per magnetic atom, the energy along [−0.13 0 1] less that along [1 0 0.84] is made of +0.92 from spin–orbit coupling in second variation with smearing, +0.18 from removing the smearing and +0.04 from the dipolar fields between the atoms (without a sample's shape). Half the change in each element's spin–orbit energy is Co −0.32, Ni +0.08, Ir +0.93. That splits what two elements cause together equally between them, and would add up to the first part if second order were exact.", "Orbital moments are means over a site's atoms, projected on orthogonalised (Löwdin) atomic orbitals, in second variation, and positive where parallel to the atom's spin.", "The dipolar part is summed over the spin density of the run without spin–orbit coupling. It leaves out each atom's field on itself, taking an atom to be all the points that lie nearest to it.", "In its projected form, r²SCAN sees the spin density only along the direction that is being tested, so a tilt of the spins away from that direction has no exchange field.", "The finest k-mesh has 14,580 points. The directions' energies are summed on it by tetrahedra, which have no smearing but converge more slowly with the k-mesh. The density, the spin and orbital moments and the elements' shares have a Gaussian smearing of 0.1 eV. The PAW data and the cutoff, of 627 eV, are the defaults of the DFT code."]}, "run_times": {"this_property": ["r²SCAN single point (8 atoms, 540 k-points, spin-polarised): 97 s on 8 vCPUs (Intel Xeon).", "NumPy and SciPy, dipolar sum over the spin density: 5 s on 8 vCPUs (Intel Xeon).", "r²SCAN single point with force-theorem magnetic anisotropy, continued from the converged state, 2 runs (8 atoms, 540 k-points, spin-polarised): 16 min (4,320-point k-mesh for the non-self-consistent bands) and 50 min (14,580-point k-mesh for the non-self-consistent bands) on 8 vCPUs (Intel Xeon).", "Together these used 9.0 vCPU-hours."]}}